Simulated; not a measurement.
{"formula": "Cs3Pb2SnCl9", "space_group": "P-3m1", "property": "effective masses", "method": {"name": "r²SCAN+rVV10 without spin–orbit coupling or phonons, as the bare bands' conductivity masses, averaged over each edge's carriers at 300 K", "program": "The DFT code and BoltzTraP2 26.3.1"}, "notes": ["The distance to the next band is the least at one k-point, among the states within 0.1 eV of the edge.", "Spin–orbit coupling on its heavy atoms can change the masses markedly.", "The remaining notes are on the crystal's structure and ground state.", "Without spin–orbit coupling, the gap in r²SCAN+rVV10 of a compound of Pb, Bi or Po can be far wider than the real one, as it is in PbTe and Bi₂Te₃.", "With spin–orbit coupling a gap in r²SCAN+rVV10 is usually too narrow, so it needn't be nearer the real one than the gap without."], "caution": "Some of these results are doubtful; see the notes after them.", "values": {"electron_mass_mₑ": 0.34, "electron_density_of_states_mass_mₑ": 0.92, "effective_density_of_conduction_states_at_300_K_per_cm3": 2.2e+19, "conduction_bottom_at": "A", "distance_to_the_next_conduction_band_eV": 0.0, "hole_mass_mₑ": 0.18, "hole_density_of_states_mass_mₑ": 0.17, "effective_density_of_valence_states_at_300_K_per_cm3": 1.8e+18, "valence_top_at": "A", "distance_to_the_next_valence_band_eV": 2.66}, "structure": {"cell": {"a": 7.91, "c": 9.687}, "sites": [["Cs", "1a", 0, 0, 0], ["Cs", "2d", "1/3", "2/3", 0.3334], ["Pb", "2d", "1/3", "2/3", 0.8305], ["Sn", "1b", 0, 0, 0.5], ["Cl", "3e", 0.5, 0, 0], ["Cl", "6i", 0.1646, 0.8354, 0.6641]], "relaxed_in": "r²SCAN+rVV10", "starting_structure": "a calculated one from the Alexandria database"}, "ground_state": {"method": "r²SCAN+rVV10", "program": "dft", "energy_above_hull_meV_per_atom": 28, "magnetic_order": "none"}, "notes_on_the_results": {"notes": ["Three bands meet at the conduction bottom, to within 5 meV."], "on_the_method": {"known_error": "Spin–orbit coupling takes much of this crystal's gap, so these masses can be far off, which our tests don't cover."}}, "run_times": {"this_property": ["r²SCAN+rVV10 single point with band energies, 6 runs (15 atoms, 18 k-points): from 4 s (bands at 20 k-points) to 40 s (bands at 320 k-points) on 16 vCPUs, summing to 2.5 min.", "BoltzTraP2, band interpolation and Boltzmann transport (15 atoms, 4 bands, 490 irreducible k-points): 12 s on 4 vCPUs (Intel Xeon).", "Together these used 41 vCPU-minutes."]}}